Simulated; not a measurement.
{"formula": "TaCl3", "space_group": "C2/m", "property": "relaxed structure and ground state", "method": {"name": "PBEsol", "program": "VASP 6.6.1", "in_general": "The crystal is relaxed with density functional theory in VASP, a plane-wave PAW code, using PBEsol, a GGA functional, with spin. DFT starts from a learned potential's guess (PET-MAD or PET-OMat) where that lies near the starting structure, and from the starting structure too where the guess goes far. A few collinear magnetic orders are tried wherever a moment survives, and the relaxation keeps the starting symmetry unless such an order lowers it. All this is at 0 K, for perfectly ordered crystals, without zero-point energy, spin–orbit coupling, a Hubbard U or long-range dispersion forces. VASP gives the energies, forces and stresses, and our own optimiser moves the atoms and the cell, with the stress corrected for the finite cutoff.", "caveats": ["We have no measured structure of TaCl₃. This layered one is hypothetical, and may not be the solid that was measured."]}, "values": {"volume_Å3_per_atom": 24.38, "density_g_per_cm3": 4.89, "formation_energy_eV_per_atom": -1.256, "band_gap_eV": 0.26, "least_direct_gap_eV": 0.3, "magnetic_order": "none"}, "structure": {"cell": {"a": 6.119, "b": 9.731, "c": 6.766, "beta": 104.47}, "sites": [["Ta", "4g", 0, 0.1353, 0], ["Cl", "4i", 0.245, 0, 0.2594], ["Cl", "8j", 0.2275, 0.3328, 0.204]], "relaxed_in": "PBEsol", "starting_structure": "a calculated one from the Alexandria database", "before_relaxation": {"space_group": "C2/m", "cell": {"a": 6.27, "b": 9.908, "c": 7.111, "beta": 105.27}, "sites": [["Ta", "4g", 0, 0.1333, 0], ["Cl", "4i", 0.2424, 0, 0.2536], ["Cl", "8j", 0.2338, 0.3306, 0.1957]]}}, "notes_on_the_results": {"notes": ["Relaxed TaCl₃: space group C2/m, 8 atoms in the primitive cell, 24.38 Å³ per atom, 4.89 g/cm³", "Neighbours: Ta has 6 Cl (2 at 2.40, 2 at 2.44 and 2 at 2.56 Å) and 1 Ta at 2.63 Å [TaCl₆ octahedron, angles 82 to 113°]. Cl1 has 2 Ta at 2.40 Å (67° apart). Cl2 has 2 Ta at 2.44 and 2.56 Å (98° apart).", "The strongest bonds, judged by their lengths, form layers, and the shortest contact between those is Cl–Cl at 3.91 Å.", "DFT ends in this structure both from the starting structure and from a learned potential's guess.", "Formation energy: −1.256 eV per atom, from bcc Ta (space group Im-3m) and Cl₂ molecules.", "Magnetism: no moments. No lower state came from starting with parallel or opposed spins.", "Band gap (PBEsol): 0.26 eV, indirect, from the zone-boundary point k = (0, 1, 0) to a point near k = (0.22, 1, 0.3). The least direct gap is 0.30 eV, at the zone-boundary point k = (0, 1, 0). Here k is in the reciprocal axes of the conventional cell."]}, "run_times": {"this_calculation": ["The learned potential PET-MAD, first guess at the structure, which DFT may not use (8 atoms): 10 s on 4 vCPUs (AMD EPYC).", "VASP, PBEsol single point, 6 runs (8 atoms): from 15 s (48 k-points, light settings) to 31 s (128 k-points) on 16 vCPUs (AMD EPYC), summing to 2.6 min.", "The learned potential PET-OMat, finite-difference Hessian to precondition DFT's relaxation, 4 runs (8 atoms): 10 s each on 4 vCPUs (AMD EPYC), summing to 40 s.", "VASP, PBEsol relaxation, 4 runs (8 atoms): from 32 s (24 k-points, 3 steps) to 2.0 min (60 k-points, 8 steps) on 16 vCPUs (AMD EPYC), summing to 5.2 min.", "VASP, PBEsol single point with band energies (8 atoms, 108 k-points, bands at 265 k-points): 80 s on 16 vCPUs (AMD EPYC).", "Together these used 2.5 vCPU-hours."]}}